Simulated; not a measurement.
{"title": "HCl breaking the Ge–Si back bond of (*Si)₂GeCl₂, on Si(100)-(2×1), with one Cl on each dimer atom (after 1 Cl₂)", "sort": "cleavage of a back bond", "process": "chemical etching, by neutral molecules or atoms in a vacuum, with no ions, light or solvent", "equation": "(*Si)₂GeCl₂ + HCl(g) → (*Si)GeCl₃ + *SiH", "notation": "A star marks an atom that is bound to the rest of the solid, a dot a dangling bond, and (g) one molecule or atom in the gas.", "surface": "Si(100)-(2×1), with one Cl on each dimer atom. Ge took the place of the reacting Si atom. The surface had already been through (*Si)₂(*SiCl)GeCl + Cl₂(g) → (*Si)₂GeCl₂ + *SiCl₂. Each earlier step gave the lowest such product that a search found, whatever its barrier.", "molecules": ["HCl, hydrogen chloride"], "series": [{"series": "A molecule breaks one of a surface atom's bonds (the proton's relay: none; the surface: Si(100)-(2×1), with one Cl on each dimer atom; the site: 1; the bond: to *Si (a back bond); the atom's end groups: Cl₂; the atom's bonds to the solid: 2; the earlier steps: 1 × Cl₂; the reacting element: Ge)", "what_changes": "the etchant", "here": "HCl"}, {"series": "A molecule breaks one of a surface atom's bonds (the etchant: HCl; the proton's relay: none; the surface: Si(100)-(2×1), with one Cl on each dimer atom; the site: 1; the bond: to *Si (a back bond); the atom's end groups: Cl₂; the atom's bonds to the solid: 2; the earlier steps: 1 × Cl₂)", "what_changes": "the reacting element", "here": "Ge"}, {"series": "A molecule breaks one of a surface atom's bonds (the etchant: HCl; the proton's relay: none; the surface: Si(100)-(2×1), with one Cl on each dimer atom; the site: 1; the atom's end groups at first: Cl; the reacting element: Ge; the kind of bond: one to the solid; the earlier steps' gas: Cl₂)", "what_changes": "the number of earlier steps on that atom, and where an atom has unlike bonds the one that breaks", "here": "1, (*Si)₂GeCl₂, bond to *Si (a back bond)"}, {"series": "A molecule breaks one of a surface atom's bonds (the etchant: HX; the proton's relay: none; the surface: Si(100)-(2×1), with one X on each dimer atom; the site: 1; the bond: to *Si (a back bond); the atom's end groups: X₂; the atom's bonds to the solid: 2; the earlier steps: 1 × X₂; the reacting element: Ge)", "what_changes": "the halogen X", "here": "Cl"}], "method": {"slab": "The slab was cut from the bulk crystal, with 7 atomic layers and an H-capped back. The lowest 2 layers and their H are held. For this record DFT relaxed all but the 32 held atoms of the slab's 82 (GeSi₅₅H₁₆Cl₁₀), in a periodic cell of 10.87 by 10.87 Å at 90° (1.18 nm²) that is 27.5 Å high.", "dft": "Plane-wave PAW DFT, with a cutoff of 510 eV (around which the plane waves fade out), a 2×2 mesh of k-points shifted from Γ by 0.5 and 0.5 of a step, Gaussian smearing of 0.01 eV and a dipole correction. Each gas is one molecule in a box, at the same cutoff. Structures were converged on r²SCAN+rVV10's own forces, to 0.03 eV/Å unless a doubt says otherwise, by our optimiser, in which a learned potential only chooses the next point. Each energy is then a single point with a search for lower electronic states, magnetic ones included. The values in HSE06-D3(BJ), rev-vdW-DF2 and RPBE are such single points on r²SCAN+rVV10's structures, and not those methods' own minima or saddles. RPBE has no dispersion term, so can put a state that dispersion binds, as it does a large adsorbed molecule, far too high.", "search": "Paths were searched with the potential PET-MAD (PET-MAD-S 1.6, learned from r²SCAN without spin), with D3(BJ) added. From 2 choices of reacting atoms it relaxed 100 poses with the bonds half made, tried to climb from 6 of them to saddles, and drove the bonds from 10 other starts, and found 11 paths, repeats included. 4 of the lowest paths were then tried in DFT. The record gives one that runs downhill from the gas if there is one, and otherwise the lowest, preferring those without side reactions. Each saddle has a negative curvature in DFT, and was followed down on both sides. A lower path, or another reaction altogether, may exist. Any barrier between the gas and the path's start wasn't searched for in DFT. Beside those counts, a second search from 25 new starts, with another learned potential, offered DFT two further paths. The lowest product was also sought by a second search, from new starts. DFT also relaxed another form of the surface before the step, which another step's search on this surface had reached.", "clusters": "A value “on a cluster” is the slab's in HSE06-D3(BJ), plus the named method's less HSE06-D3(BJ)'s on H13Cl3GeSi5, which is cut from each structure around the reacting atoms, with H on its 12 cut bonds. A gas is its own cluster. Those runs are the DFT code's, all-electron and scalar-relativistic, with the functionals in x2c-TZVPPall with added diffuse functions, and with no counterpoise correction. CCSD(T) is on restricted Hartree–Fock orbitals, with a frozen core and frozen natural orbitals, in x2c-TZVPPall, and MP2 adds the step to x2c-QZVPPall with diffuse functions, without extrapolating. Whatever the cluster leaves out, such as most of a molecule's binding by dispersion, stays the hybrid's. As a test of the cut, the change from r²SCAN+rVV10 to HSE06-D3(BJ) in the barrier differs by 0.02 eV between cluster and slab, or 1% of that value. The lower form of the surface has a cluster of its own, around its reacting atoms and any other changed bonds, which is cut from the surface before the step too. No test of that cut is given.", "zero_point_terms": "They are harmonic, from the vibrations of 10 atoms at and around the reacting bonds, with all the others held.", "warnings": "The optimiser's points go through the program's interface for dynamics, which can warn of a trajectory's energy whenever the search jumps to an unrelated structure. A real change of electronic state at a given structure shows against its single point, and is then listed as a doubt."}, "known_errors": ["Where 17 saddles from the same search were set against experiments, mostly for small molecules on silicon and metals, r²SCAN+rVV10's energy from the gas was off by 0.38 eV on average (70% of their mean size), and too low in 16. Against seven measured activation energies of eliminations from silanes, halodisilanes and germanes in the gas, r²SCAN+rVV10 with zero-point terms was off by 0.18 eV on average (8%), and missed our mark on the changes between like reactions (0.28 eV off, or about 100% of their mean size). On those molecules ωB97M-V (7%) and CCSD(T) (5%) met our marks. The highest step of one atom's removal didn't predict the measured activation energies of eight whole etches of Si and SiO₂, and missed our mark. Three of those, all by halogens or their atoms, had a stage for which no path to a stable product was found, and the other five were off by 0.8 eV on average (about 80%).", "In a random 44 steps with a whole barrier, a harder search from another seed moved that by a mean 0.04 eV (3%), and lowered no highest saddle by over 0.05 eV, but in two it found only a barrier 0.3 or 0.5 eV (5 or 48%) higher. Of eight with a partial or stray path, it lowered one by 1.05 eV (75% of those barriers' mean). Of 11 with no barrier, it gave a saddle in one. ", "Energies are electronic ones, extrapolated to no smearing, with no zero-point, thermal or entropy terms and no spin–orbit coupling. They hold for this slab and coverage, and the slab's size wasn't varied for this case.", "A surface that earlier steps prepared may not be in its lowest form. "], "doubts": ["Some of these results are doubtful; see the notes after them."], "reacting_bonds": {"mechanism_searched": "The reacting Ge atom gains Cl, and the Si atom from which it parts gains H.", "site_and_mechanism": "directly", "bonds_to_form": ["Ge49–Cl83", "Si48–H84"], "bonds_to_break": ["Cl83–H84", "Ge49–Si48"]}, "outcome": "One saddle was found on the path.", "values": [{"quantity": "barrier", "definition": "The energy of the saddle less that of the adsorbed complex. The path itself starts 0.10 eV above the latter, and no barrier between those two was calculated.", "eV": {"r²SCAN+rVV10": 1.64, "CCSD(T) on a cluster": 2.02, "HSE06-D3(BJ)": 1.72, "rev-vdW-DF2": 1.57, "RPBE": 2.15, "ωB97M-V on a cluster": 1.99}, "agreement": "The slab's 3 methods with dispersion span 0.15 eV, or 9% of r²SCAN+rVV10's value.", "zero_point_term_to_add_eV": {"r²SCAN+rVV10": -0.05}}, {"quantity": "saddle's energy from the gas", "definition": "The energy of the saddle less that of the reactants apart. It's negative where the saddle lies below the gas's level.", "eV": {"r²SCAN+rVV10": 1.38, "CCSD(T) on a cluster": 1.79, "HSE06-D3(BJ)": 1.44, "rev-vdW-DF2": 1.29, "RPBE": 2.02, "ωB97M-V on a cluster": 1.74}, "agreement": "The slab's 3 methods with dispersion agree on the sign, and span 0.15 eV, or 11% of r²SCAN+rVV10's value. RPBE, without dispersion, has the same sign as r²SCAN+rVV10.", "zero_point_term_to_add_eV": {"r²SCAN+rVV10": -0.03}}, {"quantity": "reverse barrier", "definition": "The energy of the saddle less that of the path's end.", "eV": {"r²SCAN+rVV10": 2.11, "CCSD(T) on a cluster": 2.45, "HSE06-D3(BJ)": 2.1, "rev-vdW-DF2": 1.86, "RPBE": 1.97, "ωB97M-V on a cluster": 2.5}, "agreement": "The slab's 3 methods with dispersion span 0.25 eV, or 12% of r²SCAN+rVV10's value.", "zero_point_term_to_add_eV": {"r²SCAN+rVV10": -0.1}}, {"quantity": "adsorption energy", "definition": "The energy of the adsorbed complex less that of the reactants apart. It's negative where the gas binds, before it reacts. Only places near the reacting sites were searched.", "eV": {"r²SCAN+rVV10": -0.27, "CCSD(T) on a cluster": -0.23, "HSE06-D3(BJ)": -0.27, "rev-vdW-DF2": -0.27, "RPBE": -0.14, "ωB97M-V on a cluster": -0.25}, "agreement": "The slab's 3 methods with dispersion agree on the sign, and span 0.00 eV, or 0% of r²SCAN+rVV10's value. RPBE, without dispersion, has the same sign as r²SCAN+rVV10.", "zero_point_term_to_add_eV": {"r²SCAN+rVV10": 0.02}}, {"quantity": "reaction energy"}, {"quantity": "reaction energy, from a lower form of the surface"}], "rate_constants": {"about": "log₁₀ of rates in s⁻¹ over one saddle at one site, by harmonic transition-state theory. Each takes its method's energies, and r²SCAN+rVV10's quantum vibrations of the atoms that the zero-point terms cover, with those under 50 cm⁻¹ raised to that. The spread is that of the methods with dispersion. It isn't the whole error, since tunnelling, other paths, anharmonic motion and the other atoms' entropy are left out. None is given where a barrier is too low for the theory, or from a molecule that the method binds by under 3kT. They haven't been checked against measurements, and aren't rates of growth or etching.", "tables": [{"of": "From the gas over the saddle. It's for a free site and an ideal gas at 1 Torr, and holds while adsorbed molecules mostly desorb again. None is given where they would mostly fill the site.", "rates": [{"celsius": 25, "log10_per_second": {"r²SCAN+rVV10": -20.4, "CCSD(T) on a cluster": -27.3, "HSE06-D3(BJ)": -21.5, "rev-vdW-DF2": -19.0, "RPBE": -31.2, "ωB97M-V on a cluster": -26.5}, "spread_in_decades": 8.3}, {"celsius": 250, "log10_per_second": {"r²SCAN+rVV10": -10.6, "CCSD(T) on a cluster": -14.6, "HSE06-D3(BJ)": -11.2, "rev-vdW-DF2": -9.8, "RPBE": -16.7, "ωB97M-V on a cluster": -14.1}, "spread_in_decades": 4.8}, {"celsius": 600, "log10_per_second": {"r²SCAN+rVV10": -5.3, "CCSD(T) on a cluster": -7.6, "HSE06-D3(BJ)": -5.6, "rev-vdW-DF2": -4.8, "RPBE": -8.9, "ωB97M-V on a cluster": -7.3}, "spread_in_decades": 2.8}]}, {"of": "From the adsorbed complex over the saddle. The molecule can desorb instead, so this doesn't rank gases by how readily they react.", "rates": [{"celsius": 25, "log10_per_second": {"r²SCAN+rVV10": -15.6, "CCSD(T) on a cluster": -21.9, "HSE06-D3(BJ)": -16.9, "rev-vdW-DF2": -14.4, "RPBE": -24.2, "ωB97M-V on a cluster": -21.5}, "spread_in_decades": 7.5}, {"celsius": 250, "log10_per_second": {"r²SCAN+rVV10": -4.3, "CCSD(T) on a cluster": -7.8, "HSE06-D3(BJ)": -4.9, "rev-vdW-DF2": -3.5, "RPBE": null, "ωB97M-V on a cluster": -7.6}, "spread_in_decades": 4.3}, {"celsius": 600, "log10_per_second": {"r²SCAN+rVV10": 1.8, "CCSD(T) on a cluster": null, "HSE06-D3(BJ)": 1.4, "rev-vdW-DF2": 2.2, "RPBE": null, "ωB97M-V on a cluster": -0.2}}]}, {"of": "Backwards from the path's end over the saddle.", "rates": [{"celsius": 25, "log10_per_second": {"r²SCAN+rVV10": -21.2, "CCSD(T) on a cluster": -27.0, "HSE06-D3(BJ)": -21.0, "rev-vdW-DF2": -17.0, "RPBE": -18.9, "ωB97M-V on a cluster": -27.8}, "spread_in_decades": 10.8}, {"celsius": 250, "log10_per_second": {"r²SCAN+rVV10": -6.4, "CCSD(T) on a cluster": -9.7, "HSE06-D3(BJ)": -6.3, "rev-vdW-DF2": -4.0, "RPBE": -5.1, "ωB97M-V on a cluster": -10.1}, "spread_in_decades": 6.1}, {"celsius": 600, "log10_per_second": {"r²SCAN+rVV10": 1.5, "CCSD(T) on a cluster": -0.5, "HSE06-D3(BJ)": 1.6, "rev-vdW-DF2": 2.9, "RPBE": 2.3, "ωB97M-V on a cluster": -0.7}, "spread_in_decades": 3.6}]}]}, "notes": ["A separate search over sites and conformers found no product of this equation alone that lies more than 0.05 eV below this path's.", "HSE06-D3(BJ)'s values, and those on a cluster that build on them, are less sure, since the program warned of the saddle (dispersion reference change)."], "states": {"about": "All of these are r²SCAN+rVV10's, unless a key names another method. An atom's number is its place in the cell, and a bonded neighbour is any atom within about 1.3 times the sum of the covalent radii, which at a saddle can be a mere contact. Energies count from the surface before the step, with any arriving gas far away. An imaginary wavenumber is from DFT's curvature along a direction that the optimiser's model gave, so its size is a lower limit. Stiff vibrations are the harmonic ones above 1300 cm⁻¹, of the atoms around the reacting bonds alone. Bader's charges are left out where their basins were doubtful, and on a slab with covalent bonds between like atoms, where their signs can mislead. Löwdin's are on another scale, and are too positive by the electrons that their orbitals miss, as their mean shows. A slab's gap and edges are those of the whole thin slab at its k-points, surface states and underside included, so they aren't the material's own. Those points omit Γ, so they can overstate even the slab's gap, and serve only to compare states. Where a molecule has no bound empty level, its LUMO is a state of its box. The dipole is the whole cell's, and is positive where its positive end is on top.", "in_order": [{"state": "the surface before the step", "is": "a minimum", "lengths_Å": {"Ge49–Si48": 2.45}, "bonded_neighbours_Å": {"Si48": "Si36 2.34, Si56 2.36, Si33 2.42, Ge49 2.45", "Ge49": "Cl73 2.14, Cl81 2.26, Si41 2.38, Si48 2.45"}, "loewdin_charges_e": {"Si48": 0.03, "Ge49": 0.5, "mean of all atoms": 0.04}, "gap_eV": {"r²SCAN+rVV10": 1.55, "HSE06-D3(BJ)": 2.01}, "band_edges_from_the_vacuum_eV": {"r²SCAN+rVV10": {"highest_filled": -6.25, "lowest_empty": -4.7}, "HSE06-D3(BJ)": {"highest_filled": -6.58, "lowest_empty": -4.57}}, "dipole_e_Å": -0.7}, {"state": "the arriving gas", "is": "a molecule of HCl", "lengths_Å": {"Cl83–H84": 1.28}, "stiff_vibrations_per_cm": [2972], "bonded_neighbours_Å": {"Cl83": "H84 1.28", "H84": "Cl83 1.28"}, "loewdin_charges_e": {"Cl83": -0.19, "H84": 0.28, "mean of all atoms": 0.05}, "homo_lumo_gap_eV": {"r²SCAN+rVV10": 7.77, "HSE06-D3(BJ)": 8.29}}, {"state": "the adsorbed complex", "is": "a minimum off the path, the lowest that was found with the gas whole, which may lie at another site", "energy_eV": -0.27, "lengths_Å": {"Cl83–H84": 1.28, "H84–Cl78": 2.63, "H84–Cl79": 2.91}, "stiff_vibrations_per_cm": [2904], "bonded_neighbours_Å": {"Cl78": "Si54 2.07", "Cl79": "Si55 2.07", "Cl83": "H84 1.28", "H84": "Cl83 1.28"}, "loewdin_charges_e": {"Cl78": -0.19, "Cl79": -0.18, "Cl83": -0.2, "H84": 0.25, "mean of all atoms": 0.04}, "gap_eV": {"r²SCAN+rVV10": 1.42, "HSE06-D3(BJ)": 1.87}, "dipole_e_Å": -0.92}, {"state": "the path's start", "is": "a minimum", "energy_eV": -0.17, "lengths_Å": {"Ge49–Cl83": 4.8, "Si48–H84": 4.88, "Cl83–H84": 1.29, "Ge49–Si48": 2.45}}, {"state": "the saddle", "is": "a saddle", "energy_eV": 1.38, "lengths_Å": {"Ge49–Cl83": 2.53, "Si48–H84": 2.04, "Cl83–H84": 1.41, "Ge49–Si48": 3.2}, "angles_deg": {"H84–Cl83–Ge49": 70, "Si48–Ge49–Cl83": 72, "Cl83–H84–Si48": 167, "Ge49–Si48–H84": 50}, "imaginary_wavenumber_per_cm": 372, "stiff_vibrations_per_cm": [1349], "bonded_neighbours_Å": {"Si48": "Si33 2.37, Si56 2.38, Si36 2.40", "Ge49": "Cl73 2.17, Cl81 2.19, Cl83 2.53, Si41 2.42", "Cl83": "H84 1.41, Ge49 2.53", "H84": "Cl83 1.41"}, "loewdin_charges_e": {"Si48": -0.18, "Ge49": 0.59, "Cl83": -0.04, "H84": 0.18, "mean of all atoms": 0.04}, "gap_eV": {"r²SCAN+rVV10": 0.63, "HSE06-D3(BJ)": 1.01}, "dipole_e_Å": -0.62}, {"state": "the path's end", "is": "a minimum", "energy_eV": -0.73, "lengths_Å": {"Ge49–Cl83": 2.16, "Si48–H84": 1.48, "Cl83–H84": 2.73, "Ge49–Si48": 4.02}, "stiff_vibrations_per_cm": [2191], "bonded_neighbours_Å": {"Si48": "H84 1.48, Si33 2.33, Si36 2.34, Si56 2.34", "Ge49": "Cl81 2.16, Cl83 2.16, Cl73 2.16, Si41 2.46", "Cl83": "Ge49 2.16", "H84": "Si48 1.48"}, "loewdin_charges_e": {"Si48": 0.15, "Ge49": 0.71, "Cl83": -0.2, "H84": -0.09, "mean of all atoms": 0.04}, "gap_eV": {"r²SCAN+rVV10": 1.65, "HSE06-D3(BJ)": 2.1}, "dipole_e_Å": -0.74}]}, "structures": {"about": "Positions in Å of the reacting groups and the atoms that hold them, with the vacuum along +z. The minima and saddles are r²SCAN+rVV10's. The slab is periodic in its plane, so two bonded atoms may be printed a cell apart.", "the path's start": "Si33 0.04 5.39 12.53; Si36 2.80 2.67 12.29; Si41 4.14 7.00 13.67; Si48 1.52 3.94 13.78; Ge49 2.93 5.49 15.04; Si56 0.57 2.14 14.98; Cl73 1.41 5.94 16.50; Cl81 4.65 5.46 16.50; Cl83 2.47 4.12 19.62; H84 2.24 4.76 18.53", "the saddle": "Si33 0.01 5.37 12.46; Si36 2.71 2.81 12.39; Si41 4.33 6.93 13.70; Si48 1.45 4.17 13.91; Ge49 3.27 6.09 15.71; Si56 0.48 2.23 14.87; Cl73 2.66 8.10 16.27; Cl81 4.78 5.82 17.28; Cl83 1.42 5.17 17.18; H84 1.27 4.69 15.87", "the path's end": "Si33 -0.04 5.44 12.37; Si36 2.71 2.70 12.18; Si41 4.24 6.89 13.95; Si48 1.40 4.05 13.56; Ge49 3.24 6.49 16.17; Si56 0.50 2.34 14.88; Cl73 2.85 8.58 16.53; Cl81 4.36 6.01 17.95; Cl83 1.32 5.57 16.51; H84 2.43 4.98 14.08"}, "notes_on_the_results": {"doubts": ["The layer is crowded, with a Cl of the reacting atom 2.95 Å from another atom's, and the energies include that strain or its relief.", "DFT also followed a path whose top lies 0.45 eV lower. It was passed over for a side reaction or for its product, so there may be an easier way."]}, "run_times": ["r²SCAN+rVV10 relaxation, with the learned potential PET-MAD choosing the steps, 11 runs (80 to 84 atoms): 36 to 94 s each on 16 vCPUs (AMD EPYC, Intel Xeon).", "r²SCAN+rVV10 single point, with a search for lower electronic states, 14 runs (80 to 84 atoms): 61 to 150 s each on 16 vCPUs (AMD EPYC, Intel Xeon).", "search for the lowest product with the learned potential PET-MAD and D3(BJ), 2 runs (82 to 84 atoms): 138 to 189 s each on 16 vCPUs (Intel Xeon).", "r²SCAN+rVV10 relaxation of a molecule in the DFT code, with the learned potential PET-MAD choosing the steps, 2 runs (2 atoms): 10 to 11 s each on 8 vCPUs (AMD EPYC).", "r²SCAN+rVV10 single point of a molecule in the DFT code, with a search for lower electronic states, 2 runs (2 atoms): 13 to 14 s each on 8 vCPUs (AMD EPYC).", "relaxations with the learned potential PET-MAD and D3(BJ) (82 atoms): 150 s on 8 vCPUs (AMD EPYC).", "search for the step's paths with the learned potential PET-MAD and D3(BJ) (84 atoms): 1,538 s on 16 vCPUs (Intel Xeon).", "starts for a second search with the learned potential PET-MAD and D3(BJ) (84 atoms): 260 s on 8 vCPUs (AMD EPYC).", "searches for saddles and their ends with a learned potential, and not DFT (84 atoms): 74 s on one shared H100.", "single points on a second search's paths with the learned potential PET-MAD and D3(BJ) (84 atoms): 49 s on 4 vCPUs (AMD EPYC).", "r²SCAN+rVV10 search for saddles and their ends in the DFT code, with the learned potential PET-MAD choosing the steps (84 atoms): 4,719 s on 16 vCPUs (AMD EPYC).", "first guesses at the step's saddles with the learned potential PET-MAD and D3(BJ) (84 atoms): 135 s on 16 vCPUs (Intel Xeon).", "relaxations with a learned potential, and not DFT (84 atoms): 39 s on one shared H100.", "checks of the proposed structures with the learned potential PET-MAD and D3(BJ) (84 atoms): 16 s on 8 vCPUs (AMD EPYC).", "rev-vdW-DF2 single point of a molecule in the DFT code, with a search for lower electronic states (2 atoms): 8 s on 8 vCPUs (AMD EPYC).", "RPBE single point of a molecule in the DFT code, with a search for lower electronic states (2 atoms): 5 s on 8 vCPUs (AMD EPYC).", "HSE06-D3(BJ) single point of a molecule in the DFT code, with a search for lower electronic states (2 atoms): 11 s on 8 vCPUs (AMD EPYC).", "rev-vdW-DF2 single point, with a search for lower electronic states, 2 runs (82 atoms): 41 to 62 s each on 16 vCPUs (AMD EPYC).", "RPBE single point, with a search for lower electronic states, 2 runs (82 atoms): 31 to 60 s each on 16 vCPUs (AMD EPYC).", "HSE06-D3(BJ) single point, with a search for lower electronic states (82 atoms): 14 s on one H200.", "rev-vdW-DF2 single points on 3 structures in the DFT code, with a search for lower electronic states (84 atoms): 217 s on 16 vCPUs (AMD EPYC).", "RPBE single points on 3 structures in the DFT code, with a search for lower electronic states (84 atoms): 233 s on 16 vCPUs (Intel Xeon).", "HSE06-D3(BJ) single points on 3 structures in the DFT code, with a search for lower electronic states (84 atoms): 39 s on one H200.", "r²SCAN+rVV10 force constants by finite differences in the DFT code, 4 runs (82 to 84 atoms): 427 to 845 s each on 16 vCPUs (AMD EPYC, Intel Xeon).", "r²SCAN+rVV10 force constants by finite differences in the DFT code (2 atoms): 21 s on 8 vCPUs (AMD EPYC).", "HSE06-D3(BJ) single point, with a search for lower electronic states (82 atoms): 17 s on one H100.", "ωB97M-V single point, with a search for lower electronic states (82 atoms): 38 s on one H100.", "single points of a molecule or a capped cluster in HSE06-D3(BJ), ωB97M-V, r²SCAN+rVV10, in a triple-zeta basis, in the DFT code, 6 runs (2 to 22 atoms): 4 to 54 s each on 8 vCPUs (AMD EPYC, Intel Xeon).", "CCSD(T) of a molecule or a capped cluster in a triple-zeta basis, with MP2 in a quadruple-zeta one, in the DFT code, 2 runs (20 atoms): 195 to 236 s each on 16 vCPUs (AMD EPYC).", "CCSD(T) of a molecule or a capped cluster in a triple-zeta basis, with MP2 in a quadruple-zeta one, in the DFT code (2 atoms): 4 s on 8 vCPUs (AMD EPYC).", "CCSD(T) of a molecule or a capped cluster in a triple-zeta basis, with MP2 in a quadruple-zeta one, in the DFT code, 3 runs (22 atoms): 93 to 130 s each on 32 vCPUs (AMD EPYC)."]}